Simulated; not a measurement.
{"formula": "PtS2", "space_group": "P-3m1", "property": "an insulator's quasiparticle gap, as photoemission measures it", "method": {"name": "G₀W₀, starting from the crystal as relaxed in r²SCAN+rVV10", "program": "dft", "settings": {"start": "HSE06"}, "as_run": ["G₀W₀ from HSE06, by the DFT code, on the structure that r²SCAN+rVV10 relaxed in the DFT code, with the screening's full dependence on frequency and without spin–orbit coupling or phonons."], "by_quantity": ["band gap, least direct gap: G₀W₀ from HSE06"], "in_general": "One step of many-body perturbation theory corrects a starting functional's band edges for screened exchange and correlation. Excitons, phonons and spin–orbit coupling, which usually lower absorption edges, are left out. Started from r²SCAN it averaged 0.1 eV above 24 simple solids' measured gaps, and started from HSE06 0.3, scattering by 0.2. From r²SCAN, shallow filled d levels left gaps too narrow, by 1.4 eV in CuCl and 0.5 in ZnO, probably partly because our basis is incomplete. The DFT code calculates the quasiparticle levels. Our own scripts extrapolate them in plane waves and k-points, interpolate the corrections onto the crystal's denser bands, and for heavy atoms may estimate spin–orbit coupling from its effect in r²SCAN."}, "notes": ["G₀W₀ from HSE06, by the DFT code, on the structure that r²SCAN+rVV10 relaxed in the DFT code, with the screening's full dependence on frequency and without spin–orbit coupling or phonons."], "caution": "Some of these results are doubtful; see the notes after them.", "structure": {"cell": {"a": 3.552, "c": 5.127}, "sites": [["Pt", "1a", 0, 0, 0], ["S", "2d", "1/3", "2/3", 0.2391]], "relaxed_in": "r²SCAN+rVV10", "starting_structure": "a measured one from the Crystallography Open Database"}, "values": {"band_gap_by_G₀W₀_from_HSE06_in_eV": 1.32, "least_direct_gap_by_G₀W₀_from_HSE06_in_eV": 1.69, "excess_of_the_least_direct_gap_over_the_band_gap_by_G₀W₀_from_HSE06_in_eV": 0.36}, "notes_on_the_results": {"notes": ["Band gap by G₀W₀: 1.32 eV, indirect, from Γ to a point near k = (0.01, 0.28, 0.3). The least direct gap is 1.69 eV, at a point near k = (0, 0.26, 0.28). In r²SCAN+rVV10 the valence-band top is at a point near k = (0, 0.17, 0.17), where G₀W₀'s band is too near its own top to tell which is higher. Here k is in the reciprocal axes of the conventional cell.", "In HSE06, G₀W₀'s two edge states lie 1.22 eV apart. With bare exact exchange in place of HSE06's exchange and correlation they would lie 5.8 eV apart, so screening takes back 4.4 eV. The quasiparticles' weights Z are 0.77 at the top and 0.78 at the bottom.", "Convergence: 288 k-points, with the screening and the empty bands cut off at 100 eV, give an unconverged 1.50 eV. Extrapolating the mesh, from 144 and 288 points, changes that by −0.02 eV. Extrapolating the basis, by runs with harder PAW files and cutoffs of up to 600 eV on a coarser mesh, from r²SCAN, changes it by −0.16 eV. An edge lies between the mesh's points, where the correction is interpolated. The numerical error is about ±0.07 eV, mostly from the basis.", "Spin–orbit coupling widens r²SCAN's gap by 0.05 eV."], "on_the_method": {"caveats": ["An edge lies between the mesh's points, where the correction is interpolated. The numerical error is about ±0.07 eV, mostly from the basis."], "uncertainty_of_the_calculation": {"band gap": "0.07 eV"}}}, "run_times": {"this_calculation": ["G₀W₀@HSE06 quasiparticle energies with their ground state (3 atoms, 144 k-points, 142 bands, 100 eV screening cutoff): 2.2 min on 4 vCPUs (Intel Xeon).", "G₀W₀@HSE06 quasiparticle energies with their ground state (3 atoms, 288 k-points, 142 bands, 100 eV screening cutoff): 7.1 min on 16 vCPUs (Intel Xeon).", "G₀W₀@r²SCAN quasiparticle energies with their ground state, 3 runs (3 atoms, 9 k-points): from 3 s (142 bands, 100 eV screening cutoff) to 95 s (1,033 bands, 400 eV screening cutoff) on 4 vCPUs (Intel Xeon), summing to 2.5 min.", "G₀W₀@r²SCAN quasiparticle energies with their ground state (3 atoms, 9 k-points, 1,885 bands, 600 eV screening cutoff): 3.0 min on 16 vCPUs (Intel Xeon).", "r²SCAN+rVV10 single point with band energies (3 atoms, 450 k-points, bands at 45 k-points): 9 s on 4 vCPUs (Intel Xeon).", "r²SCAN single point, 2 runs (3 atoms): 2 s (240 k-points) and 7 s (864 k-points) on 4 vCPUs (Intel Xeon).", "r²SCAN single point with band energies, 4 runs (3 atoms, 450 k-points): from 3 s (bands at 5 k-points) to 11 s (bands at 232 k-points) on 4 vCPUs (Intel Xeon), summing to 24 s.", "r²SCAN+SOC single point with band energies (3 atoms, 288 k-points, with a search for the band edges over many further k-points): 72 s on 4 vCPUs (Intel Xeon).", "Together these used 3.1 vCPU-hours."]}}